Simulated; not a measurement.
{"material": "amorphous SiO₂/largely crystalline HfO₂ with an oxide layer of 50% C and 50% Gd", "family": "dipole layers between amorphous silica and largely crystalline hafnia", "design": {"dopant": "Gd", "codopant": "C", "share": 50}, "added_cations_1e14_per_cm2": {"C": 3.63, "Gd": 3.63}, "method": "Learned potentials made this structure. NEP89 quenched the two films, and PET-MAD relaxed them, and then, with every mass set to 25 u, melted the middle of the stack at 5000 K, held it at 3200 K for 4.5 ps, cooled it to 1400 K in 9 ps and then to 100 K, and relaxed it. r²SCAN in VASP at 420 eV (PAW, Γ point, dipole correction) then relaxed it for up to 12 steps, towards 0.12 eV/Å. Atoms tagged 0 stayed where the potentials put them, and those tagged 2 moved as one body. A threshold shift is the vacuum step of a blank, which is the same stack with a layer of HfO₂, less this stack's. The learned potential is poor for open 4f shells, so it melted Y in place of Gd, and only the DFT relaxation tells the two apart. There Gd is trivalent, with its 4f electrons held in the core, so their levels are left out of the gap. In trials with C alone, no chain of bonds joined the silica to the hafnia in 12 of 16 cells. The shift of such a cell is that of two separate faces with the oxide between them, and not of a bonded gate stack. About half of the carbon was free CO₂. Our DFT code has no PAW file of Eu, Gd or Yb with 4f in the core, so VASP calculated these cells. The undoped ones are our DFT code's.", "check_against_measurements": "This method missed its check: for six elements, differences between mean shifts were 0.32 V off, where 0.25 was allowed and predicting no change gives 0.44. That supports a large change's direction, and not its size. The other quantities are unchecked. No measured shift was compared for C. Measured with Gd alone, in other stacks: about −0.35 V from a cap of unknown dose, though +0.11 V without the gate's silicon overlayer (Caraveo-Frescas et al., Applied Physics Letters, 2012).", "limits": "There is no silicon channel, gate metal or fixed charge, and the layer was put at the interface by hand. The potentials have no explicit long-range electrostatics. PET-MAD's energies favour large dipoles more than r²SCAN's do, so it probably exaggerates differences between layers. The slab's free faces can set its gap. The melt's height is fixed by an assumed volume for each oxide, which the added thickness mostly repeats.", "note": "This is one small glass. Its step scatters from glass to glass by 0.6 to 1.2 V, depending on the layer, so only the mean of many is a prediction. A state's shares are of its weight inside VASP's PAW spheres, and another division would give other shares.", "zero_of_the_shifts": "The blank only adds HfO₂ to HfO₂, which should shift nothing, yet its vacuum step lies 0.26 ± 0.05 V from that of the stack with no layer, for an unknown cause. So the zero of these shifts is unsure by about that much, and those from the blank were mostly more negative than the measured ones.", "threshold_shift_of_all_cells_V": {"mean": -0.53, "standard_error": 0.09, "cells": 125, "mean_from_the_stack_with_no_layer": -0.276}, "r2SCAN": {"vacuum_step_hafnia_less_silica_eV": -2.156, "slab_gap_eV": 3.337, "highest_filled_state_shares": {"Si": 0.01, "O": 0.96, "Hf": 0.0, "Gd": 0.03, "C": 0.0}, "lowest_empty_state_shares": {"Si": 0.0, "O": 0.17, "Hf": 0.83, "Gd": 0.0, "C": 0.0}, "threshold_shift_V": 0.763, "largest_force_left_eV_per_angstrom": 2.979, "dopants": {"C": {"effective_coordination_number": 2.73, "oxygen_bond_angstrom": 1.264, "share_of_its_oxygens_on_Si": 0.09, "share_of_its_oxygens_on_Hf": 0.45}, "Gd": {"effective_coordination_number": 5.29, "oxygen_bond_angstrom": 2.3, "share_of_its_oxygens_on_Si": 0.17, "share_of_its_oxygens_on_Hf": 0.67}}, "Si_O_Si_bridges": 46, "oxygens_on_one_Si": 4, "O_O_bonds": 0}, "structure_from_the_learned_potentials": {"cell_angstrom": [10.5, 10.5, 30.0], "elements": "Si O O O O O O O O O Si Si O Si O O O O O Si O O Si Si Si O O Si O O O O O Si Si Si Si O O O Si O Si O O Si O Si O O O O O O O Si Si O O Si O Si Si O O Si O O O O O Si Hf Hf O Hf Hf O O O Hf O Hf O O O O O O O O O O O Hf Hf O O O O O O O O O O O Hf O O O Hf O Hf Hf O Hf O O Hf O Hf Hf O O Hf O O Hf O O Hf Hf O Hf O O O Hf O Hf O O Hf O O Gd O O Gd O O C Gd C C O O C O O O O O O Gd", "tags": "0100100000001111101000011001101000111101010101101010101100100110000111101112121222122222222111221122211212211212121112121222111221112121111212211111111111111111111111", "positions_angstrom": [[1.001, 0.464, 6.345], [0.858, 9.631, 10.253], [0.733, 9.462, 5.718], [10.414, 1.648, 6.004], [2.598, 9.248, 12.282], [9.079, 9.995, 8.682], [3.467, 5.588, 7.557], [7.79, 6.24, 5.357], [2.524, 7.428, 5.732], [0.857, 7.606, 7.67], [3.625, 1.691, 6.809], [9.263, 5.832, 5.94], [9.219, 2.053, 12.341], [4.03, 9.275, 13.083], [7.231, 3.878, 12.297], [5.433, 4.785, 10.755], [6.973, 6.614, 11.754], [1.061, 4.887, 7.907], [1.164, 1.065, 12.074], [0.24, 6.236, 8.3], [2.949, 3.075, 7.295], [9.174, 3.035, 8.037], [0.988, 7.881, 6.068], [7.023, 5.084, 11.207], [4.378, 3.607, 10.49], [4.939, 6.402, 5.409], [7.831, 2.153, 5.979], [0.077, 2.12, 11.405], [0.208, 6.149, 9.92], [4.55, 7.909, 7.489], [6.551, 1.392, 12.327], [6.599, 3.22, 8.037], [0.977, 0.293, 7.951], [2.572, 4.368, 8.17], [7.714, 2.407, 11.834], [0.021, 0.061, 9.211], [0.198, 5.279, 11.332], [7.33, 9.03, 10.558], [10.41, 6.859, 5.347], [5.203, 8.514, 12.232], [3.802, 6.824, 6.524], [7.771, 2.304, 10.213], [9.294, 2.764, 6.413], [7.862, 4.808, 9.805], [5.089, 1.95, 6.141], [6.244, 7.925, 11.124], [3.032, 4.157, 9.731], [7.906, 3.385, 9.014], [4.972, 2.48, 9.508], [3.947, 0.714, 8.042], [4.391, 0.37, 13.263], [9.305, 6.053, 7.564], [10.281, 1.456, 9.963], [6.349, 5.993, 7.519], [1.185, 5.828, 12.485], [4.947, 1.259, 12.036], [7.565, 9.588, 9.013], [6.233, 4.165, 5.582], [10.419, 9.194, 12.518], [6.339, 5.727, 5.912], [6.504, 0.295, 8.787], [5.051, 0.9, 9.218], [1.232, 9.948, 11.797], [2.498, 0.951, 5.897], [7.126, 8.416, 7.994], [6.422, 2.822, 6.45], [9.533, 4.225, 5.687], [9.266, 5.36, 12.08], [5.504, 7.374, 9.785], [4.187, 2.706, 11.874], [4.68, 0.324, 10.699], [5.906, 7.376, 8.224], [1.788, 4.634, 19.677], [7.772, 4.451, 17.194], [3.064, 2.036, 16.664], [8.834, 7.036, 24.224], [5.495, 0.585, 20.507], [1.831, 8.29, 22.64], [3.516, 0.007, 20.962], [1.834, 0.316, 22.834], [3.583, 9.702, 23.123], [5.333, 8.29, 22.642], [4.823, 6.076, 17.662], [0.087, 5.886, 24.648], [3.583, 3.079, 24.595], [8.834, 5.564, 22.838], [0.084, 8.326, 24.596], [5.332, 3.04, 22.638], [7.08, 3.078, 24.594], [7.083, 8.329, 24.599], [3.585, 0.639, 24.648], [8.6, 5.866, 18.52], [3.442, 4.66, 20.996], [6.876, 8.409, 17.306], [3.584, 4.451, 23.123], [0.084, 9.701, 23.126], [7.403, 0.255, 16.161], [10.242, 8.074, 17.062], [0.084, 3.078, 24.593], [7.083, 0.639, 24.653], [1.834, 3.041, 22.638], [6.985, 9.702, 20.971], [1.37, 6.347, 18.956], [3.584, 5.888, 24.651], [1.973, 2.089, 19.253], [8.833, 8.29, 22.642], [5.336, 0.315, 22.834], [8.76, 3.293, 20.5], [1.34, 3.623, 14.454], [5.332, 5.565, 22.835], [9.284, 0.44, 18.317], [7.083, 9.701, 23.128], [6.234, 5.51, 16.491], [1.835, 7.036, 24.222], [5.261, 4.341, 20.251], [1.038, 1.125, 16.683], [4.615, 2.374, 18.009], [8.833, 0.314, 22.839], [7.8, 2.478, 16.201], [5.334, 1.786, 24.222], [5.177, 0.404, 18.538], [8.833, 1.787, 24.223], [5.333, 7.036, 24.224], [7.082, 5.89, 24.648], [7.473, 1.627, 20.492], [0.125, 2.152, 18.237], [7.202, 4.615, 20.967], [0.084, 0.639, 24.649], [1.835, 1.788, 24.222], [8.722, 8.708, 19.358], [0.287, 10.003, 20.989], [1.704, 0.936, 20.854], [7.082, 4.452, 23.123], [0.053, 4.37, 20.866], [0.085, 4.452, 23.123], [3.972, 7.755, 17.149], [4.686, 2.396, 20.065], [9.268, 5.062, 16.04], [8.866, 0.024, 20.31], [1.836, 5.566, 22.832], [8.672, 9.198, 17.406], [3.58, 8.33, 24.594], [8.833, 3.04, 22.64], [0.044, 6.056, 17.408], [10.196, 1.779, 20.319], [5.67, 6.262, 19.455], [2.109, 8.216, 15.922], [2.843, 10.33, 16.679], [0.523, 3.64, 11.121], [7.665, 6.999, 20.105], [1.23, 6.264, 15.799], [3.522, 4.288, 14.864], [2.32, 0.991, 16.662], [5.232, 9.568, 16.566], [2.437, 3.959, 14.651], [7.022, 1.491, 16.231], [0.779, 9.332, 14.549], [6.152, 3.634, 18.409], [10.425, 8.805, 13.774], [8.892, 3.191, 18.517], [3.747, 4.455, 18.418], [3.929, 8.739, 14.609], [0.771, 4.053, 17.971], [5.722, 1.666, 16.323], [9.593, 7.927, 14.127], [10.166, 5.758, 14.029]]}, "structure_after_r2SCAN": {"cell_angstrom": [10.5, 10.5, 30.0], "elements": "Si O O O O O O O O O Si Si O Si O O O O O Si O O Si Si Si O O Si O O O O O Si Si Si Si O O O Si O Si O O Si O Si O O O O O O O Si Si O O Si O Si Si O O Si O O O O O Si Hf Hf O Hf Hf O O O Hf O Hf O O O O O O O O O O O Hf Hf O O O O O O O O O O O Hf O O O Hf O Hf Hf O Hf O O Hf O Hf Hf O O Hf O O Hf O O Hf Hf O Hf O O O Hf O Hf O O Hf O O Gd O O Gd O O C Gd C C O O C O O O O O O Gd", "tags": "0100100000001111101000011001101000111101010101101010101100100110000111101112121222122222222111221122211212211212121112121222111221112121111212211111111111111111111111", "positions_angstrom": [[1.001, 0.464, 6.345], [0.807, 9.61, 10.252], [0.733, 9.462, 5.718], [10.414, 1.648, 6.004], [2.518, 9.224, 12.254], [9.079, 9.995, 8.682], [3.467, 5.588, 7.557], [7.79, 6.24, 5.357], [2.524, 7.428, 5.732], [0.857, 7.606, 7.67], [3.625, 1.691, 6.809], [9.263, 5.832, 5.94], [9.191, 2.017, 12.354], [3.967, 9.265, 13.017], [7.221, 3.867, 12.339], [5.469, 4.767, 10.787], [6.928, 6.628, 11.798], [1.061, 4.887, 7.907], [1.151, 1.084, 12.071], [0.24, 6.236, 8.3], [2.949, 3.075, 7.295], [9.174, 3.035, 8.037], [0.988, 7.881, 6.068], [7.084, 5.092, 11.232], [4.39, 3.62, 10.495], [4.939, 6.402, 5.409], [7.831, 2.153, 5.979], [0.042, 2.124, 11.411], [0.18, 6.162, 9.918], [4.55, 7.909, 7.489], [6.515, 1.386, 12.34], [6.599, 3.22, 8.037], [0.977, 0.293, 7.951], [2.572, 4.368, 8.17], [7.685, 2.394, 11.85], [0.013, 0.068, 9.201], [0.071, 5.289, 11.307], [7.329, 9.025, 10.561], [10.41, 6.859, 5.347], [5.157, 8.523, 12.189], [3.802, 6.824, 6.524], [7.768, 2.319, 10.232], [9.294, 2.764, 6.413], [7.845, 4.813, 9.784], [5.089, 1.95, 6.141], [6.228, 7.929, 11.116], [3.033, 4.166, 9.74], [7.906, 3.385, 9.014], [4.978, 2.479, 9.523], [3.947, 0.714, 8.042], [4.329, 0.349, 13.234], [9.305, 6.053, 7.564], [10.279, 1.462, 9.965], [6.349, 5.993, 7.519], [0.944, 5.89, 12.524], [4.912, 1.256, 12.027], [7.565, 9.588, 9.013], [6.233, 4.165, 5.582], [10.318, 9.29, 12.524], [6.339, 5.727, 5.912], [6.504, 0.295, 8.787], [5.05, 0.902, 9.212], [1.18, 9.973, 11.779], [2.498, 0.951, 5.897], [7.126, 8.416, 7.994], [6.422, 2.822, 6.45], [9.533, 4.225, 5.687], [9.079, 5.4, 11.945], [5.507, 7.359, 9.784], [4.158, 2.705, 11.873], [4.667, 0.32, 10.69], [5.906, 7.376, 8.224], [1.69, 4.191, 19.36], [7.647, 4.188, 16.894], [2.972, 1.66, 16.446], [8.689, 6.564, 23.909], [5.395, 0.285, 20.264], [1.685, 7.818, 22.324], [3.371, -0.24, 20.682], [1.688, -0.156, 22.519], [3.438, 9.231, 22.808], [5.188, 7.819, 22.326], [4.525, 5.53, 17.138], [-0.059, 5.414, 24.332], [3.438, 2.608, 24.279], [8.688, 5.092, 22.522], [-0.062, 7.854, 24.281], [5.186, 2.568, 22.323], [6.934, 2.606, 24.278], [6.937, 7.857, 24.284], [3.439, 0.168, 24.333], [8.445, 5.623, 18.162], [3.293, 4.213, 20.704], [6.838, 8.118, 17.398], [3.438, 3.979, 22.808], [-0.062, 9.229, 22.81], [7.401, -0.157, 15.901], [10.23, 7.774, 16.891], [-0.062, 2.606, 24.277], [6.937, 0.167, 24.337], [1.688, 2.569, 22.323], [6.848, 9.298, 20.623], [1.345, 5.936, 18.636], [3.439, 5.417, 24.335], [1.751, 1.907, 19.063], [8.687, 7.819, 22.326], [5.19, -0.157, 22.518], [8.606, 2.979, 20.224], [1.464, 3.443, 14.377], [5.187, 5.093, 22.519], [9.132, 0.165, 18.012], [6.937, 9.229, 22.812], [6.14, 5.24, 16.156], [1.689, 6.564, 23.906], [5.081, 4.056, 19.85], [0.932, 0.769, 16.58], [4.56, 1.964, 17.711], [8.687, -0.158, 22.523], [7.71, 2.111, 15.9], [5.188, 1.314, 23.906], [5.103, 0.015, 18.31], [8.688, 1.315, 23.908], [5.187, 6.564, 23.908], [6.936, 5.418, 24.332], [7.326, 1.263, 20.228], [-0.08, 1.857, 17.984], [6.964, 4.134, 20.65], [-0.062, 0.167, 24.333], [1.689, 1.316, 23.906], [8.813, 8.444, 19.087], [0.158, 9.731, 20.732], [1.575, 0.705, 20.642], [6.936, 3.98, 22.808], [-0.064, 3.954, 20.574], [-0.061, 3.98, 22.807], [3.87, 7.334, 16.818], [4.624, 2.063, 19.716], [9.125, 4.795, 15.749], [8.76, -0.29, 20.04], [1.691, 5.094, 22.516], [8.67, 8.909, 17.147], [3.434, 7.858, 24.278], [8.687, 2.568, 22.324], [-0.086, 5.719, 17.216], [10.012, 1.443, 20.013], [5.296, 5.852, 18.95], [1.947, 7.954, 15.766], [2.738, 9.982, 16.628], [0.429, 3.669, 11.156], [7.185, 7.005, 19.406], [1.032, 6.01, 15.572], [3.405, 4.52, 15.264], [2.211, 0.632, 16.54], [5.126, 9.195, 16.37], [2.404, 4.008, 14.827], [6.986, 1.083, 15.944], [0.68, 9.436, 14.564], [5.961, 3.328, 17.957], [10.256, 9.012, 13.804], [8.69, 2.906, 18.251], [3.549, 3.946, 18.112], [3.834, 8.639, 14.504], [0.562, 3.732, 17.652], [5.67, 1.199, 16.05], [9.285, 8.276, 14.212], [9.792, 6.009, 13.927]]}, "run_times": ["melt and quench of 2 cells with the learned potential PET-MAD, 64 runs (166 atoms): 3,452 to 7,091 s each on 4 vCPUs (AMD EPYC).", "r²SCAN relaxation in VASP, 126 runs (166 atoms): 1,033 to 8,499 s each on 16 vCPUs (AMD EPYC, Intel Xeon).", "HSE06 single point in VASP, 4 runs (166 atoms): 1,476 to 3,916 s each on 16 vCPUs (AMD EPYC)."]}